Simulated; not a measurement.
{"formula": "Rb3Na2NpF9", "space_group": "P-3m1", "property": "magnetic ground state among collinear orders", "method": {"name": "r²SCAN+U (U = 1 eV on Np)", "program": "dft", "known_error": "Our tests don't give its error for the magnetic order of a compound of Np or Pu, and it can choose the wrong order, or give one to a crystal that really has none."}, "notes": ["The moments are spins alone, and a site's is that within a sphere whose radius is about 0.4 of its atom's shortest bond.", "The values with spin–orbit coupling rest on a further run, with no atom moved and the spins started along c. All the others leave it out. A small change in an actinide's spin doesn't show that the coupling matters little.", "The moments on neptunium are the spins alone, without the orbital moment, which opposes the spin and is usually as large or larger. The real moments on neptunium, and their order, may be quite different, or they may vanish.", "With spin–orbit coupling a gap in r²SCAN+U is usually too narrow, so it needn't be nearer the real one than the gap without."], "caution": "Some of these results are doubtful; see the notes after them.", "structure": {"cell": {"a": 6.21, "c": 8.053}, "sites": [["Rb", "1a", 0, 0, 0], ["Rb", "2d", "1/3", "2/3", 0.2505], ["Na", "2d", "1/3", "2/3", 0.8411], ["Np", "1b", 0, 0, 0.5], ["F", "3e", 0.5, 0, 0], ["F", "6i", 0.1615, 0.8385, 0.6609]], "relaxed_in": "r²SCAN+U (U = 1 eV on Np)", "starting_structure": "a calculated one from the Alexandria database"}, "values": {"magnetic_order": "ferromagnetic", "kind_of_order_is_decided_in_this_method": false, "net_moment_μB_per_formula_unit": 3.0, "magnetisation_T": 0.13, "site_moments_μB": {"Np": 2.57}, "with_spin_orbit": {"sizes_of_spin_moments_μB": {"Np": 2.45}, "net_spin_moment_μB_per_formula_unit": 2.87}, "without_it_on_the_same_k_points": {"sizes_of_spin_moments_μB": {"Np": 2.57}, "net_spin_moment_μB_per_formula_unit": 3.0}, "list_of_orders": [{"order": "spins opposed in 2/3 of the Np–Np pairs at 6.21 Å and none at 8.05 Å", "energy_meV_per_magnetic_atom": -0.2}, {"order": "spins opposed in 2/3 of the Np–Np pairs at 6.21 Å and all at 8.05 Å", "energy_meV_per_magnetic_atom": -0.2}, {"order": "parallel spins", "energy_meV_per_magnetic_atom": 0}, {"order": "spins opposed in none of the Np–Np pairs at 6.21 Å and all at 8.05 Å", "energy_meV_per_magnetic_atom": 0.0}]}, "ground_state": {"method": "r²SCAN+U", "program": "dft", "energy_above_hull_meV_per_atom": 52}, "notes_on_the_results": {"notes": ["By their coarse meshes of k-points, the list's energies can be several meV off.", "The lowest orders that were compared lie within 1 meV per magnetic atom of each other, so in this method the crystal would order only below about 10 K, if at all, unless other pairs of spins couple more strongly.", "The magnetic order is undecided, since the lowest states are too close to rank with confidence. One of them has opposed spins and no net moment, and the values are for another.", "This is the lowest state found from five collinear starts. The list's distances and energies, per Np, are from rougher runs with fewer k-points, on the structure relaxed from parallel spins. With the full k-points, and relaxed only where that promised a gain, the best other state lies within 0.1 meV per Np of it. The list leaves out the state without moments, which lies at +2605.", "The electrons with a U may settle in several states, and this is the lowest that a search found in this cell. A run that starts from free atoms' orbitals, with high parallel spins, ends instead in another insulating state. That lies 14 meV per atom above the lowest state that a search of the orbitals finds, with both on a starting guess that a learned potential had relaxed and DFT hadn't."]}}